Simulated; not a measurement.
{"formula": "Sr2FeSnO6", "space_group": "Fm-3m", "property": "Mössbauer parameters", "of": {"nucleus": "119Sn"}, "method": {"name": "r²SCAN", "program": "dft", "known_error": "In our tests its isomer shifts missed 27 measured ones by 0.12 mm/s on average, and its splittings were typically a quarter off, and too large for tin(II)."}, "notes": ["The parameters are for atoms at rest. Velocities are for the γ ray of 23.87 keV. They are calculated without the U, on the structure and in the magnetic order that r²SCAN+U gave.", "The hyperfine field rests on the calculated magnetic order, leaves out its orbital and dipolar parts, and isn't given as a value. At Sb in Pd₂MnSb it was 15% too large (Phys. Rev. C 13, OSTI 7362589).", "The isomer shift is against CaSnO₃ or SnO₂, from the density at the nucleus by a straight line that is fitted to the measured shifts of 27 sites. How well it ranks similar crystals hasn't been tested.", "The values leave out spin–orbit coupling.", "The remaining notes are on the crystal's structure and ground state.", "r²SCAN+U can choose the wrong magnetic order, or give one to a crystal that really has none."], "caution": "The crystal's structure or ground state is in some doubt; see the notes after the results.", "structure": {"cell": {"a": 7.924}, "sites": [["Sr", "8c", 0.25, 0.25, 0.25], ["Fe", "4a", 0, 0, 0], ["Sn", "4b", 0.5, 0.5, 0.5], ["O", "24e", 0.2439, 0, 0]], "relaxed_in": "r²SCAN+U (U = 2.5 eV on Fe)", "starting_structure": "a calculated one from the Alexandria database"}, "values": {"sites": {"Sn": {"isomer_shift_mm_per_s": 0.14, "quadrupole_splitting_mm_per_s": 0, "contact_hyperfine_field_T": null}}}, "ground_state": {"method": "r²SCAN+U", "program": "dft", "energy_above_hull_meV_per_atom": 61, "magnetic_order": "ferromagnetic"}, "notes_on_the_results": {"notes": ["At Sn the calculation gives a contact hyperfine field of +89.7 T, counted as positive along the crystal's net spin moment.", "By Löwdin's projections, Sn's valence shell holds 0.73 s and 1.53 p electrons. These counts move charge from anions to cations, so they compare only between sites with like neighbours, and to about 0.03 electron. In a few test crystals an s electron was worth about +3.6 mm/s of shift, and a p electron −0.4.", "The remaining notes are on the crystal's structure and ground state.", "Another structure of this formula, one from the Materials Project in space group Cmmm, lies 20 meV per atom below the crystal.", "The Fe ions lie on a symmetry axis and, by a rough count from the net moment, may have their d level partly filled, and no run started from a Jahn–Teller distortion that alternates from ion to ion. So r²SCAN+U could have missed a gap that needs such a distortion, or an order of the orbitals or charges.", "The electrons with a U may settle in several states, and this is the lowest that a search found in this cell.", "The crystal comes out as a metal with its U, which suits insulators: a U favours moments, and an order of charges or orbitals that would open a gap can be missed."]}, "run_times": {"this_property": ["r²SCAN single point, 3 runs (10 atoms, spin-polarised): from 8 s (4×4×4 k-mesh) to 27 s (9×9×9 k-mesh) on 4 vCPUs (AMD EPYC), summing to 52 s.", "r²SCAN single point with electric field gradients, 2 runs (10 atoms, spin-polarised): 14 s (12×12×12 k-mesh) and 21 s (15×15×15 k-mesh) on 16 vCPUs (AMD EPYC).", "Together these used 13 vCPU-minutes."]}}